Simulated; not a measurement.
{"material": "amorphous SiO₂/largely crystalline HfO₂ with an oxide layer of 75% B and 25% Ba", "family": "dipole layers between amorphous silica and largely crystalline hafnia", "design": {"dopant": "B", "codopant": "Ba", "share": 25}, "added_cations_1e14_per_cm2": {"B": 5.44, "Ba": 1.81}, "method": "Learned potentials made this structure. NEP89 quenched the two films, and PET-MAD relaxed them, and then, with every mass set to 25 u, melted the middle of the stack at 5000 K, held it at 3200 K for 4.5 ps, cooled it to 1400 K in 9 ps and then to 100 K, and relaxed it. r²SCAN at 500 eV (PAW, Γ point, dipole correction) then relaxed it for up to 12 steps, towards 0.12 eV/Å. Atoms tagged 0 stayed where the potentials put them, and those tagged 2 moved as one body. The undoped stacks' and crystalline oxides' values were calculated beforehand in the DFT code, with the same PAW files. A threshold shift is the vacuum step of a blank, which is the same stack with a layer of HfO₂, less this stack's.", "check_against_measurements": "This method missed its check: for six elements, differences between mean shifts were 0.32 V off, where 0.25 was allowed and predicting no change gives 0.44. That supports a large change's direction, and not its size. The other quantities are unchecked. No measured shift was compared for B. No measured shift was compared for Ba.", "limits": "There is no silicon channel, gate metal or fixed charge, and the layer was put at the interface by hand. The potentials have no explicit long-range electrostatics. PET-MAD's energies favour large dipoles more than r²SCAN's do, so it probably exaggerates differences between layers. The slab's free faces can set its gap. The melt's height is fixed by an assumed volume for each oxide, which the added thickness mostly repeats.", "note": "This is one small glass. Its step scatters from glass to glass by 0.6 to 1.2 V, depending on the layer, so only the mean of many is a prediction. A state's shares are as the DFT code divides it among the atoms, and another division would give other shares.", "zero_of_the_shifts": "The blank only adds HfO₂ to HfO₂, which should shift nothing, yet its vacuum step lies 0.26 ± 0.05 V from that of the stack with no layer, for an unknown cause. So the zero of these shifts is unsure by about that much, and those from the blank were mostly more negative than the measured ones.", "threshold_shift_of_all_cells_V": {"mean": -0.662, "standard_error": 0.083, "cells": 128, "mean_from_the_stack_with_no_layer": -0.397}, "r2SCAN": {"vacuum_step_hafnia_less_silica_eV": -1.379, "slab_gap_eV": 4.113, "highest_filled_state_shares": {"O": 0.96, "Si": 0.0, "Hf": 0.04, "Ba": 0.0, "B": 0.0}, "lowest_empty_state_shares": {"O": 0.4, "Si": 0.0, "Hf": 0.6, "Ba": 0.0, "B": 0.0}, "threshold_shift_V": -0.247, "largest_force_left_eV_per_angstrom": 0.066, "dopants": {"B": {"effective_coordination_number": 2.96, "oxygen_bond_angstrom": 1.369, "share_of_its_oxygens_on_Si": 0.25, "share_of_its_oxygens_on_Hf": 0.56}, "Ba": {"effective_coordination_number": 4.19, "oxygen_bond_angstrom": 2.674, "share_of_its_oxygens_on_Si": 0.62, "share_of_its_oxygens_on_Hf": 0.5}}, "Si_O_Si_bridges": 40, "oxygens_on_one_Si": 16, "O_O_bonds": 0}, "structure_from_the_learned_potentials": {"cell_angstrom": [10.5, 10.5, 29.0], "elements": "O Si O O O O O O O O O O O Si Si Si O O Si Si O O O O Si Si O Si Si O Si O Si O O O O Si O Si Si O O O Si O O O O O Si O O O O O O O Si O Si O Si O O Si Si Si Si O O O O Hf O O O Hf O O O Hf O O Hf O O Hf Hf O O Hf O O O O Hf O O O O Hf Hf O Hf O Hf Hf O Hf O O O Hf O O Hf O O Hf O O O Hf Hf O Hf O O O O Hf Hf O O Hf O O O O O Hf O O Ba B O O O O O B B O B B B O O O O O Ba", "tags": "1001100011101111001100100000111001101100011111010110100111100001110011001211212221112211222111111221212222212112122211212211211122122112211122211111111111111111111", "positions_angstrom": [[9.163, 0.378, 11.57], [8.002, 7.991, 6.115], [7.133, 3.147, 7.486], [7.841, 6.684, 9.609], [2.544, 2.872, 13.078], [8.863, 3.274, 5.578], [6.727, 7.056, 5.728], [1.797, 2.548, 8.565], [0.478, 4.902, 9.762], [6.949, 4.608, 16.517], [1.56, 7.002, 10.533], [3.029, 1.208, 6.651], [2.559, 8.031, 12.771], [8.243, 0.04, 12.877], [10.298, 4.09, 11.004], [1.516, 5.149, 16.982], [7.755, 9.486, 5.453], [6.931, 1.698, 5.229], [6.565, 5.933, 15.627], [5.952, 8.732, 12.123], [6.109, 5.636, 7.861], [7.339, 0.576, 7.589], [0.159, 2.547, 10.646], [2.779, 5.827, 8.466], [5.842, 5.8, 6.274], [6.678, 1.872, 8.356], [9.803, 2.257, 8.034], [6.895, 0.259, 6.03], [4.572, 8.93, 9.59], [1.866, 3.566, 16.942], [2.287, 4.325, 12.527], [10.271, 7.116, 8.246], [10.006, 3.238, 6.715], [3.155, 9.002, 10.368], [6.31, 5.694, 14.047], [5.298, 10.439, 6.033], [6.197, 4.869, 10.264], [7.14, 3.668, 10.809], [10.113, 4.796, 7.161], [2.876, 5.554, 6.867], [8.895, 7.682, 8.904], [7.072, 2.307, 9.866], [8.681, 4.178, 11.04], [5.565, 9.588, 10.741], [10.128, 9.997, 10.612], [0.847, 9.406, 11.51], [8.03, 8.326, 7.699], [2.794, 4.712, 10.978], [1.516, 6.285, 6.282], [5.033, 8.92, 13.468], [2.037, 8.319, 11.284], [4.183, 9.732, 8.198], [6.513, 3.226, 12.222], [0.881, 2.665, 6.066], [4.234, 6.1, 6.143], [9.296, 8.782, 9.994], [4.174, 2.017, 20.048], [7.459, 9.185, 12.515], [1.964, 5.581, 9.874], [3.01, 3.944, 6.673], [10.464, 6.344, 6.822], [6.355, 4.455, 5.458], [4.367, 0.51, 7.236], [7.197, 1.218, 13.295], [0.326, 0.344, 9.419], [6.297, 6.217, 9.349], [2.219, 2.569, 6.985], [7.271, 3.165, 5.873], [0.41, 1.937, 9.178], [5.201, 7.454, 9.313], [9.401, 7.14, 5.816], [5.075, 1.674, 8.139], [5.69, 1.352, 17.865], [9.136, 10.087, 23.343], [2.957, 7.909, 15.429], [2.815, 5.994, 17.59], [5.635, 8.623, 21.95], [9.288, 5.767, 19.62], [2.135, 0.846, 21.763], [2.136, 3.371, 21.952], [7.386, 0.88, 23.719], [1.957, 6.338, 19.545], [0.452, 5.532, 18.164], [8.498, 8.983, 17.189], [7.384, 7.505, 22.24], [3.884, 6.131, 23.711], [8.86, 6.905, 17.978], [4.671, 6.834, 13.685], [2.136, 10.088, 23.344], [3.887, 8.939, 23.771], [9.134, 0.84, 21.76], [3.483, 2.857, 18.217], [5.014, 0.872, 15.626], [7.717, 7.078, 15.87], [8.692, 2.31, 17.845], [2.31, 8.369, 18.576], [6.87, 3.344, 18.06], [3.886, 0.881, 23.715], [2.136, 8.621, 21.952], [3.869, 6.733, 20.127], [5.636, 6.097, 21.758], [2.164, 10.176, 19.486], [3.885, 2.256, 22.244], [9.135, 3.366, 21.955], [5.636, 4.84, 23.34], [7.382, 3.69, 23.77], [3.884, 7.507, 22.241], [1.558, 7.142, 14.39], [7.384, 8.939, 23.766], [8.915, 8.737, 19.15], [10.374, 10.194, 19.333], [0.387, 3.688, 23.77], [7.243, 2.154, 20.077], [5.636, 10.089, 23.343], [9.137, 8.618, 21.952], [0.383, 6.129, 23.72], [9.05, 1.322, 19.538], [5.118, 4.204, 18.779], [9.139, 6.09, 21.759], [3.979, 7.808, 17.254], [2.13, 6.095, 21.761], [3.886, 3.69, 23.769], [2.531, 1.048, 18.169], [5.54, 0.479, 19.771], [0.385, 7.501, 22.245], [7.592, 4.741, 19.331], [5.746, 5.97, 19.623], [7.623, 7.29, 20.146], [0.386, 8.937, 23.771], [7.385, 6.132, 23.711], [0.939, 5.631, 15.56], [2.135, 4.839, 23.343], [7.384, 2.253, 22.245], [7.626, 10.208, 19.543], [4.016, 9.808, 20.069], [0.386, 2.253, 22.244], [5.635, 3.373, 21.949], [0.1, 8.46, 14.357], [0.331, 4.715, 20.449], [0.425, 2.395, 20.025], [5.638, 0.847, 21.762], [9.136, 4.838, 23.343], [0.383, 0.878, 23.715], [0.985, 0.165, 14.735], [3.2, 0.396, 13.468], [10.482, 9.82, 14.417], [0.583, 4.545, 12.38], [5.649, 7.154, 11.917], [9.228, 10.426, 14.158], [2.904, 5.585, 13.468], [4.825, 9.697, 17.322], [1.044, 3.659, 19.961], [8.334, 7.652, 16.926], [2.268, 4.025, 19.449], [5.169, 0.419, 16.914], [5.021, 2.276, 15.433], [6.43, 2.362, 13.25], [5.512, 2.681, 14.221], [4.509, 3.062, 16.38], [5.624, 7.202, 18.182], [5.089, 6.711, 15.792], [0.157, 7.409, 20.08], [0.035, 2.31, 15.612]]}, "structure_after_r2SCAN": {"cell_angstrom": [10.5, 10.5, 29.0], "elements": "O Si O O O O O O O O O O O Si Si Si O O Si Si O O O O Si Si O Si Si O Si O Si O O O O Si O Si Si O O O Si O O O O O Si O O O O O O O Si O Si O Si O O Si Si Si Si O O O O Hf O O O Hf O O O Hf O O Hf O O Hf Hf O O Hf O O O O Hf O O O O Hf Hf O Hf O Hf Hf O Hf O O O Hf O O Hf O O Hf O O O Hf Hf O Hf O O O O Hf Hf O O Hf O O O O O Hf O O Ba B O O O O O B B O B B B O O O O O Ba", "tags": "1001100011101111001100100000111001101100011111010110100111100001110011001211212221112211222111111221212222212112122211212211211122122112211122211111111111111111111", "positions_angstrom": [[9.227, 0.37, 11.589], [8.002, 7.991, 6.115], [7.133, 3.147, 7.486], [7.85, 6.677, 9.607], [2.548, 2.816, 12.998], [8.863, 3.274, 5.578], [6.727, 7.056, 5.728], [1.797, 2.548, 8.565], [0.468, 4.882, 9.732], [6.924, 4.535, 16.364], [1.538, 6.986, 10.483], [3.029, 1.208, 6.651], [2.594, 7.933, 12.703], [8.289, 0.029, 12.881], [10.302, 4.08, 10.982], [1.478, 5.027, 16.827], [7.755, 9.486, 5.453], [6.931, 1.698, 5.229], [6.55, 5.858, 15.476], [5.975, 8.737, 12.081], [6.109, 5.636, 7.861], [7.339, 0.576, 7.589], [0.165, 2.536, 10.64], [2.779, 5.827, 8.466], [5.842, 5.8, 6.274], [6.678, 1.872, 8.356], [9.803, 2.257, 8.034], [6.895, 0.259, 6.03], [4.597, 8.926, 9.571], [1.813, 3.442, 16.79], [2.301, 4.276, 12.47], [10.271, 7.116, 8.246], [10.006, 3.238, 6.715], [3.188, 8.976, 10.36], [6.27, 5.619, 13.902], [5.298, 10.439, 6.033], [6.204, 4.852, 10.246], [7.156, 3.66, 10.788], [10.113, 4.796, 7.161], [2.876, 5.554, 6.867], [8.895, 7.682, 8.904], [7.095, 2.294, 9.857], [8.69, 4.175, 11.036], [5.6, 9.598, 10.698], [10.158, 9.982, 10.607], [0.883, 9.377, 11.487], [8.03, 8.326, 7.699], [2.796, 4.676, 10.925], [1.516, 6.285, 6.282], [5.025, 8.909, 13.399], [2.054, 8.278, 11.239], [4.183, 9.732, 8.198], [6.53, 3.197, 12.187], [0.881, 2.665, 6.066], [4.234, 6.1, 6.143], [9.296, 8.785, 9.991], [4.113, 1.897, 19.889], [7.467, 9.208, 12.494], [1.951, 5.558, 9.848], [3.01, 3.944, 6.673], [10.464, 6.344, 6.822], [6.355, 4.455, 5.458], [4.367, 0.51, 7.236], [7.307, 1.253, 13.311], [0.35, 0.334, 9.413], [6.303, 6.213, 9.351], [2.219, 2.569, 6.985], [7.271, 3.165, 5.873], [0.412, 1.927, 9.17], [5.211, 7.452, 9.281], [9.401, 7.14, 5.816], [5.075, 1.674, 8.139], [5.639, 1.236, 17.695], [9.074, 9.968, 23.164], [2.931, 7.787, 15.314], [2.778, 5.87, 17.428], [5.574, 8.504, 21.771], [9.232, 5.662, 19.44], [2.074, 0.727, 21.584], [2.075, 3.252, 21.772], [7.324, 0.761, 23.54], [1.904, 6.25, 19.372], [0.41, 5.422, 17.997], [8.496, 8.895, 17.012], [7.323, 7.386, 22.06], [3.822, 6.012, 23.532], [8.814, 6.802, 17.8], [4.654, 6.807, 13.586], [2.074, 9.969, 23.165], [3.825, 8.82, 23.592], [9.072, 0.722, 21.581], [3.421, 2.762, 18.086], [4.846, 0.827, 15.49], [7.71, 7.0, 15.678], [8.632, 2.205, 17.666], [2.244, 8.258, 18.426], [6.808, 3.242, 17.888], [3.824, 0.762, 23.535], [2.074, 8.502, 21.773], [3.82, 6.63, 19.936], [5.575, 5.978, 21.579], [2.114, 10.077, 19.325], [3.824, 2.137, 22.065], [9.074, 3.247, 21.776], [5.574, 4.721, 23.161], [7.321, 3.572, 23.59], [3.822, 7.388, 22.062], [1.528, 7.04, 14.283], [7.323, 8.82, 23.587], [8.866, 8.634, 18.98], [10.315, 10.092, 19.172], [0.325, 3.569, 23.59], [7.185, 2.04, 19.898], [5.575, 9.97, 23.164], [9.076, 8.499, 21.772], [0.321, 6.01, 23.54], [8.993, 1.219, 19.358], [5.072, 4.089, 18.645], [9.077, 5.971, 21.58], [3.943, 7.7, 17.13], [2.068, 5.976, 21.582], [3.824, 3.571, 23.59], [2.506, 0.932, 18.006], [5.493, 0.359, 19.595], [0.323, 7.382, 22.066], [7.544, 4.63, 19.152], [5.712, 5.857, 19.458], [7.574, 7.177, 19.971], [0.324, 8.818, 23.592], [7.323, 6.013, 23.532], [0.904, 5.501, 15.401], [2.074, 4.72, 23.164], [7.323, 2.134, 22.066], [7.566, 10.097, 19.37], [3.967, 9.689, 19.892], [0.324, 2.134, 22.064], [5.574, 3.254, 21.77], [0.12, 8.404, 14.295], [0.25, 4.594, 20.279], [0.375, 2.283, 19.842], [5.576, 0.728, 21.583], [9.074, 4.719, 23.164], [0.322, 0.759, 23.536], [1.011, 0.107, 14.708], [3.143, 0.322, 13.348], [10.511, 9.761, 14.398], [0.602, 4.533, 12.348], [5.692, 7.164, 11.844], [9.253, 10.375, 14.165], [2.933, 5.512, 13.399], [4.753, 9.594, 17.135], [0.979, 3.557, 19.79], [8.32, 7.564, 16.747], [2.21, 3.926, 19.3], [5.073, 0.328, 16.752], [4.963, 2.228, 15.334], [6.475, 2.342, 13.22], [5.548, 2.642, 14.177], [4.494, 3.032, 16.285], [5.604, 7.093, 18.028], [5.083, 6.647, 15.662], [0.093, 7.306, 19.908], [-0.062, 2.266, 15.435]]}, "run_times": ["melt and quench of 2 cells with the learned potential PET-MAD, 64 runs (163 atoms): 2,264 to 5,945 s each on 4 vCPUs (AMD EPYC, Intel Xeon).", "r²SCAN relaxation, 128 runs (163 atoms): 100 to 1,123 s each on 16 vCPUs (AMD EPYC, Intel Xeon).", "HSE06 single point, 4 runs (163 atoms): 363 to 443 s each on 16 vCPUs (AMD EPYC)."]}